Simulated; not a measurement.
{"formula": "BaHgO2", "space_group": "R-3m", "property": "lattice thermal conductivity", "of": {"temperature_K": 300}, "method": {"name": "the phonons' Boltzmann equation with three-phonon, four-phonon and isotope scattering, and wave-like tunnelling between branches, on forces from r²SCAN", "program": "The DFT code, phono3py 4.13 and FourPhonon 1.3, with our own scripts for the force constants", "known_error": "In our test of r²SCAN near 300 K on 44 crystals that are bonded in three dimensions, it lay typically 13% above single crystals' measured values and 50% above polycrystals', and one in ten was off by a factor of 2."}, "notes": ["The crystal is taken as perfectly ordered, and any mixing of its elements on one kind of site, as in a solid solution, would usually lower the conductivity, and greatly if their masses differ widely.", "The conductivity is a mean over directions, for the perfect lattice as it is at 0 K, whether or not that survives to this temperature.", "The force constants were fitted to the forces in 108 randomly displaced supercells, with Born charges found by perturbation theory with r²SCAN.", "The strongest bonds set the cubic forces' share, which says little of a loosely held atom.", "The carriers' medians are weighted by the heat that each mode carries, and that of the free path needn't be the product of the other two. These medians follow whichever modes still carry the heat, so more scattering can raise them.", "Branches are counted from the lowest at each wavevector.", "The phonons' mesh has 3,249 wavevectors, and a listed mode's share of the heat is that of all its equivalent wavevectors together. The modes nearest Γ also stand for the longer waves that the mesh misses, so their shares, and those of the lowest frequencies, depend on the mesh.", "Tunnelling between branches is in the conductivity, and is left out of the shares of the heat and of the medians.", "The grains' walls are taken to scatter every phonon. The values by axis within one grain include tunnelling.", "Wavevectors q are in the reciprocal axes of the conventional cell.", "The values leave out spin–orbit coupling.", "The remaining notes are on the crystal's structure and ground state.", "The gap in r²SCAN is typically 20 to 30% too narrow, by our tests."], "caution": "Some of these results are doubtful; see the notes after them.", "structure": {"cell": {"a": 4.125, "c": 19.403}, "sites": [["Ba", "3a", 0, 0, 0], ["Hg", "3b", 0, 0, 0.5], ["O", "6c", 0, 0, 0.3988]], "relaxed_in": "r²SCAN", "starting_structure": "a calculated one from the Materials Project"}, "values": {"conductivity_W_per_m_K": 7.3, "conductivity_by_axis_W_per_m_K": {"a": 6.0, "b": 6.0, "c": 9.9}, "isotopically_pure_conductivity_W_per_m_K": 7.3, "conductivity_in_100_nm_grains_W_per_m_K": 4.2, "conductivity_by_axis_within_one_100_nm_grain_W_per_m_K": {"a": 3.4, "b": 3.4, "c": 5.9}, "frequency_below_which_heat_is_carried_in_100_nm_grains_cm-1": {"50%": 39, "90%": 116}, "percent_of_heat_by_the_lowest_three_branches_in_100_nm_grains": 77, "lattice_thermal_diffusivity_mm2_per_s": 4.8, "isochoric_heat_capacity_MJ_per_m3_K": 1.52, "heat_carriers": {"median_free_path_nm": 65, "median_speed_km_per_s": 1.8, "median_lifetime_ps": 36, "percent_of_heat_capacity_that_carries_half_the_heat": 2.1}, "frequency_below_which_heat_is_carried_cm-1": {"50%": 31, "90%": 86}, "percent_of_heat_by_frequency_cm-1": {"0 to 20": 23, "20 to 40": 45, "40 to 60": 15, "60 to 80": 5, "80 to 100": 4, "100 to 120": 2, "120 to 140": 1, "over 140": 5}, "percent_of_heat_by_branch": {"1": 32, "2": 37, "3": 17, "4": 3, "5": 5, "6": 1, "7 to 12": 5}, "modes_that_carry_the_most_heat": [{"branch": 2, "at": "q = (1/19, 0, 0)", "equivalent_wavevectors": 6, "frequency_cm-1": 8, "speed_km_per_s": 1.6, "lifetime_ps": 660, "percent_of_heat": 3.1}, {"branch": 3, "at": "q = (1/19, 0, 0)", "equivalent_wavevectors": 6, "frequency_cm-1": 15, "speed_km_per_s": 3.0, "lifetime_ps": 160, "percent_of_heat": 2.7}, {"branch": 2, "at": "q = (1/19, 1/19, 1/3)", "equivalent_wavevectors": 12, "frequency_cm-1": 19, "speed_km_per_s": 2.0, "lifetime_ps": 210, "percent_of_heat": 2.5}, {"branch": 3, "at": "q = (1/19, 0, 1/3)", "equivalent_wavevectors": 6, "frequency_cm-1": 28, "speed_km_per_s": 4.3, "lifetime_ps": 52, "percent_of_heat": 1.8}, {"branch": 2, "at": "q = (0, 1/19, 1/3)", "equivalent_wavevectors": 6, "frequency_cm-1": 14, "speed_km_per_s": 2.1, "lifetime_ps": 210, "percent_of_heat": 1.7}, {"branch": 3, "at": "q = (0, 1/19, 1/3)", "equivalent_wavevectors": 6, "frequency_cm-1": 28, "speed_km_per_s": 4.2, "lifetime_ps": 49, "percent_of_heat": 1.6}, {"branch": 2, "at": "q = (1/19, 0, 1/3)", "equivalent_wavevectors": 6, "frequency_cm-1": 13, "speed_km_per_s": 2.0, "lifetime_ps": 180, "percent_of_heat": 1.5}, {"branch": 2, "at": "q = (0, 2/19, 1/3)", "equivalent_wavevectors": 6, "frequency_cm-1": 19, "speed_km_per_s": 2.4, "lifetime_ps": 170, "percent_of_heat": 1.4}], "heat_capacity_weighted_anharmonic_linewidth_percent_of_frequency": 3.5, "cubic_forces_at_classical_thermal_displacements_percent_of_harmonic": 21, "four_phonon_percent_of_heat_carrying_phonons_scattering": 13, "tunnelling_percent_of_conductivity": 2}, "ground_state": {"method": "r²SCAN", "program": "dft", "energy_above_hull_meV_per_atom": 0, "magnetic_order": "none"}, "notes_on_the_results": {"notes": ["The conductivity would be 17% higher without four-phonon scattering, and 3% lower in the relaxation-time approximation.", "Our own correction for the longest sound waves, which phono3py's mesh samples poorly, gives 7% of the conductivity.", "By the fitted force constants, the lowest optical mode at Γ is 77 cm⁻¹, moving the atoms mostly perpendicular to c, with 57% of its kinetic energy on Ba and 42% on Hg; and the lowest mode of the waves that double the cell, at q = (0, 0, 3/2), is 23 cm⁻¹, moving the atoms mostly perpendicular to c, with 80% of its kinetic energy on Ba and 20% on O. Under 40 cm⁻¹ the fit can be off by tens of cm⁻¹, and can hide a weak instability. A mode can be low because its atoms are heavy, so these shares needn't show which atom is held most loosely.", "A separate calculation of its harmonic spectrum, by frozen waves, found no imaginary mode at its own wavevectors.", "The remaining notes are on the crystal's structure and ground state.", "Only estimates put some other structures of this formula higher, so one may still be lower. They rest partly on a stored DFT result in the DFT code's r²SCAN+rVV10, shifted by a fit to the scale of the DFT code's r²SCAN, and partly on structures that a learned potential relaxed, and DFT didn't."]}, "run_times": {"this_property": ["Drawing of randomly displaced supercells: 1 s on 4 vCPUs (Intel Xeon).", "r²SCAN single point, 108 runs: from 7 s (16 atoms, 2×2×2 k-mesh) to 30 s (32 atoms, 2×2×2 k-mesh) on 4 vCPUs (AMD EPYC), summing to 25 min.", "r²SCAN single point, 4 runs (32 atoms): from 10 s (12 k-points) to 16 s (18 k-points) on 16 vCPUs (AMD EPYC), summing to 53 s.", "r²SCAN DFPT permittivity and Born charges with their ground state (4 atoms, 108 k-points, further k-points of its own for the field's response): 13 s on 4 vCPUs (AMD EPYC).", "phono3py and FourPhonon, phonon Boltzmann transport with three-phonon scattering and randomly sampled four-phonon processes, after a fit of force constants to given forces (4 atoms, 3,249 three-phonon q-points): 2.3 min on 16 vCPUs (AMD EPYC).", "Together these used 2.6 vCPU-hours."]}}